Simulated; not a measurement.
{"formula": "MoF5", "space_group": "C2/m", "property": "a calculation that gave no result", "of": "relaxed structure and ground state", "method": {"name": "AM05", "program": "VASP 6.6.1", "in_general": "The crystal is relaxed with density functional theory in VASP, a plane-wave PAW code, using AM05, a GGA functional, with spin. DFT starts from a learned potential's guess (PET-MAD or PET-OMat) where that lies near the starting structure, and from the starting structure too where the guess goes far. A few collinear magnetic orders are tried wherever a moment survives, and the relaxation keeps the starting symmetry unless such an order lowers it. All this is at 0 K, for perfectly ordered crystals, without zero-point energy, spin–orbit coupling, a Hubbard U or long-range dispersion forces. VASP gives the energies, forces and stresses, and our own optimiser moves the atoms and the cell, with the stress corrected for the finite cutoff."}, "notes": ["Its times may leave out other runs that it had begun."], "structure": {"relaxed_in": null, "starting_structure": "a calculated one from the Materials Project", "before_relaxation": {"space_group": "C2/m", "cell": {"a": 9.505, "b": 14.109, "c": 5.052, "beta": 96.62}, "sites": [["Mo", "4g", 0, 0.2069, 0], ["Mo", "4i", 0.2596, 0, 0.7422], ["F", "4i", 0.1328, 0, 0.4434], ["F", "4i", 0.3372, 0, 0.0886], ["F", "8j", 0.1055, 0.1878, 0.3192], ["F", "8j", 0.1186, 0.2966, 0.8807], ["F", "8j", 0.1272, 0.1024, 0.8696], ["F", "8j", 0.1272, 0.4053, 0.3667]]}}, "notes_on_the_results": {"notes": ["It was stopped before it finished."]}, "run_times": {"this_calculation": ["VASP, AM05 single point (24 atoms, 16 k-points, spin-polarised, light settings): 71 s on 32 vCPUs (Intel Xeon).", "The learned potential PET-OMat, finite-difference Hessian to precondition DFT's relaxation (24 atoms): 12 s on 4 vCPUs (AMD EPYC).", "VASP, AM05 relaxation, unfinished (24 atoms, 72 k-points, spin-polarised): 10 h on 32 vCPUs (AMD EPYC).", "Together these used 321 vCPU-hours."]}}